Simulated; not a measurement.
{"material": "amorphous SiO₂/largely crystalline HfO₂ with an oxide layer of 50% Gd and 50% Ge", "family": "dipole layers between amorphous silica and largely crystalline hafnia", "design": {"dopant": "Ge", "codopant": "Gd", "share": 50}, "added_cations_1e14_per_cm2": {"Gd": 3.63, "Ge": 3.63}, "method": "Learned potentials made this structure. NEP89 quenched the two films, and PET-MAD relaxed them, and then, with every mass set to 25 u, melted the middle of the stack at 5000 K, held it at 3200 K for 4.5 ps, cooled it to 1400 K in 9 ps and then to 100 K, and relaxed it. r²SCAN in VASP at 420 eV (PAW, Γ point, dipole correction) then relaxed it for up to 12 steps, towards 0.12 eV/Å. Atoms tagged 0 stayed where the potentials put them, and those tagged 2 moved as one body. A threshold shift is the vacuum step of a blank, which is the same stack with a layer of HfO₂, less this stack's. The learned potential is poor for open 4f shells, so it melted Y in place of Gd, and only the DFT relaxation tells the two apart. There Gd is trivalent, with its 4f electrons held in the core, so their levels are left out of the gap. Our DFT code has no PAW file of Eu, Gd or Yb with 4f in the core, so VASP calculated these cells. The undoped ones are our DFT code's.", "check_against_measurements": "This method missed its check: for six elements, differences between mean shifts were 0.32 V off, where 0.25 was allowed and predicting no change gives 0.44. That supports a large change's direction, and not its size. The other quantities are unchecked. Measured with Gd alone, in other stacks: about −0.35 V from a cap of unknown dose, though +0.11 V without the gate's silicon overlayer (Caraveo-Frescas et al., Applied Physics Letters, 2012). No measured shift was compared for Ge.", "limits": "There is no silicon channel, gate metal or fixed charge, and the layer was put at the interface by hand. The potentials have no explicit long-range electrostatics. PET-MAD's energies favour large dipoles more than r²SCAN's do, so it probably exaggerates differences between layers. The slab's free faces can set its gap. The melt's height is fixed by an assumed volume for each oxide, which the added thickness mostly repeats.", "note": "This is one small glass. Its step scatters from glass to glass by 0.6 to 1.2 V, depending on the layer, so only the mean of many is a prediction. A state's shares are of its weight inside VASP's PAW spheres, and another division would give other shares.", "zero_of_the_shifts": "The blank only adds HfO₂ to HfO₂, which should shift nothing, yet its vacuum step lies 0.26 ± 0.05 V from that of the stack with no layer, for an unknown cause. So the zero of these shifts is unsure by about that much, and those from the blank were mostly more negative than the measured ones.", "threshold_shift_of_all_cells_V": {"mean": -0.28, "standard_error": 0.069, "cells": 125, "mean_from_the_stack_with_no_layer": -0.024}, "r2SCAN": {"vacuum_step_hafnia_less_silica_eV": -2.047, "slab_gap_eV": 2.989, "highest_filled_state_shares": {"O": 0.57, "Si": 0.0, "Hf": 0.15, "Gd": 0.0, "Ge": 0.28}, "lowest_empty_state_shares": {"O": 0.14, "Si": 0.0, "Hf": 0.84, "Gd": 0.0, "Ge": 0.01}, "threshold_shift_V": 0.476, "largest_force_left_eV_per_angstrom": 0.291, "dopants": {"Gd": {"effective_coordination_number": 5.11, "oxygen_bond_angstrom": 2.265, "share_of_its_oxygens_on_Si": 0.53, "share_of_its_oxygens_on_Hf": 0.35}, "Ge": {"effective_coordination_number": 4.12, "oxygen_bond_angstrom": 1.845, "share_of_its_oxygens_on_Si": 0.33, "share_of_its_oxygens_on_Hf": 0.4}}, "Si_O_Si_bridges": 39, "oxygens_on_one_Si": 18, "O_O_bonds": 1}, "structure_from_the_learned_potentials": {"cell_angstrom": [10.5, 10.5, 29.0], "elements": "O Si Si O O Si Si O O Si O O O O O O Si Si O O O O O Si O O O O O Si O O Si Si Si O O O O O Si O Si O O Si O Si O O O O O O Si Si Si O Si O Si O O O O O Si Si Si O O O O O O O Hf O O Hf Hf O Hf O Hf O O Hf O O O Hf O O Hf O Hf O O Hf O O O O Hf O O O Hf Hf O O O Hf O Hf O Hf O O O Hf O Hf O Hf O O O Hf O O Hf O O Hf O Hf O O O Hf O O O O O Gd Ge O O Gd Gd O O O Ge O Ge O O Ge O O Gd O", "tags": "0111011010010010000011001111000001011000110100110100011000110100110110001221211212112121121222211112112222122112222121112112211212111221221121221111111111111111111111", "positions_angstrom": [[3.617, 1.126, 7.356], [10.11, 0.43, 11.649], [7.155, 2.138, 10.931], [7.502, 0.91, 9.908], [2.63, 7.328, 5.53], [3.951, 5.512, 14.89], [2.321, 1.241, 11.468], [6.095, 4.151, 5.767], [6.965, 7.273, 13.239], [1.507, 3.139, 6.152], [9.418, 0.23, 5.984], [2.008, 8.162, 10.039], [2.141, 4.634, 5.913], [0.182, 6.115, 5.976], [5.91, 2.917, 10.194], [10.441, 2.784, 5.82], [6.279, 2.517, 5.957], [1.749, 6.162, 6.306], [7.219, 9.412, 6.835], [8.988, 1.961, 7.906], [8.832, 0.268, 12.657], [1.487, 7.69, 12.632], [2.459, 2.173, 5.256], [8.832, 9.543, 6.936], [3.04, 4.673, 13.798], [4.81, 7.534, 11.454], [7.816, 8.695, 11.06], [2.981, 2.396, 12.534], [9.32, 8.074, 6.54], [2.61, 7.685, 8.625], [4.846, 8.746, 6.296], [6.202, 2.205, 7.556], [6.778, 5.261, 6.757], [5.534, 6.682, 12.692], [9.443, 6.507, 6.912], [10.015, 1.128, 10.209], [6.518, 1.801, 12.408], [1.699, 2.822, 7.747], [9.465, 6.393, 8.543], [7.808, 2.2, 5.505], [1.933, 3.511, 13.365], [6.638, 6.41, 10.268], [3.26, 8.761, 6.073], [0.551, 9.641, 17.218], [5.09, 1.649, 5.24], [9.194, 1.832, 6.282], [2.716, 1.692, 9.944], [1.63, 8.832, 11.441], [9.324, 9.931, 8.435], [3.211, 6.001, 16.232], [3.969, 6.852, 8.939], [2.619, 8.9, 7.551], [6.53, 4.688, 8.257], [2.654, 10.134, 11.652], [1.558, 8.498, 16.68], [3.077, 2.262, 8.383], [6.088, 8.315, 7.203], [6.265, 6.781, 6.712], [8.08, 7.181, 10.455], [1.387, 2.935, 14.802], [3.602, 1.123, 5.726], [5.566, 5.116, 12.444], [8.343, 5.433, 6.412], [1.749, 6.509, 7.913], [5.011, 4.346, 15.296], [0.898, 4.068, 12.349], [5.746, 3.326, 8.634], [8.911, 0.856, 9.081], [5.294, 7.275, 9.867], [5.972, 8.356, 8.835], [3.092, 10.142, 5.223], [4.138, 3.494, 8.484], [1.467, 7.326, 17.864], [0.402, 7.938, 21.754], [0.451, 9.689, 23.708], [1.758, 9.518, 19.896], [1.816, 9.687, 22.234], [6.39, 7.762, 17.831], [6.956, 2.49, 16.406], [7.065, 2.681, 22.252], [5.509, 8.047, 19.66], [5.654, 0.936, 21.764], [8.152, 2.804, 17.957], [2.048, 1.581, 17.477], [9.657, 4.432, 23.344], [9.257, 8.404, 13.884], [8.509, 9.685, 23.774], [0.321, 4.517, 19.71], [4.657, 1.242, 18.032], [8.177, 4.43, 21.965], [1.216, 7.946, 15.241], [7.065, 6.182, 22.252], [3.252, 9.686, 23.768], [8.511, 6.185, 23.774], [1.816, 2.686, 22.231], [9.856, 10.463, 19.538], [9.069, 10.16, 17.592], [1.403, 4.312, 17.991], [7.186, 4.615, 18.229], [7.068, 9.683, 22.248], [6.87, 9.548, 20.166], [3.038, 9.156, 16.91], [5.695, 2.681, 23.724], [5.65, 4.43, 21.766], [1.815, 6.188, 22.234], [2.931, 7.938, 21.95], [5.089, 1.711, 14.819], [8.18, 7.933, 21.96], [9.655, 7.934, 23.344], [5.675, 4.612, 19.595], [1.613, 6.131, 20.052], [5.651, 7.926, 21.765], [8.51, 2.68, 23.777], [9.657, 0.934, 23.343], [5.696, 6.179, 23.724], [2.888, 10.491, 18.348], [0.4, 4.436, 21.752], [5.935, 0.759, 19.587], [8.282, 3.936, 14.23], [9.594, 6.001, 19.424], [0.452, 2.687, 23.709], [5.03, 2.665, 16.513], [6.507, 2.743, 19.979], [4.398, 4.435, 23.346], [5.695, 9.683, 23.715], [2.905, 5.693, 18.154], [10.208, 5.823, 14.287], [2.934, 0.935, 21.948], [9.692, 1.618, 17.068], [4.399, 7.934, 23.346], [4.424, 9.73, 19.504], [7.585, 0.909, 18.441], [0.794, 2.802, 16.658], [2.93, 4.439, 21.95], [0.451, 6.185, 23.71], [7.987, 6.56, 18.256], [0.405, 0.941, 21.752], [4.4, 0.934, 23.344], [9.454, 2.869, 19.641], [1.406, 2.536, 20.114], [8.182, 0.933, 21.957], [0.408, 7.989, 19.544], [3.253, 2.686, 23.76], [3.253, 6.188, 23.765], [0.122, 9.412, 11.407], [9.164, 8.253, 18.465], [6.699, 9.676, 13.759], [9.338, 4.539, 12.271], [0.245, 7.484, 13.866], [9.106, 6.411, 11.374], [0.854, 1.306, 12.219], [6.732, 8.119, 15.377], [5.02, 3.218, 13.074], [4.322, 6.348, 19.446], [8.089, 6.412, 16.157], [6.848, 6.322, 20.073], [10.489, 1.444, 20.063], [9.521, 4.147, 16.781], [7.984, 8.993, 12.749], [7.859, 9.875, 16.072], [8.631, 7.519, 8.942], [8.934, 5.068, 15.351], [8.397, 3.092, 11.131], [4.324, 4.108, 18.152], [7.288, 1.134, 14.433], [4.674, 6.824, 14.19]]}, "structure_after_r2SCAN": {"cell_angstrom": [10.5, 10.5, 29.0], "elements": "O Si Si O O Si Si O O Si O O O O O O Si Si O O O O O Si O O O O O Si O O Si Si Si O O O O O Si O Si O O Si O Si O O O O O O Si Si Si O Si O Si O O O O O Si Si Si O O O O O O O Hf O O Hf Hf O Hf O Hf O O Hf O O O Hf O O Hf O Hf O O Hf O O O O Hf O O O Hf Hf O O O Hf O Hf O Hf O O O Hf O Hf O Hf O O O Hf O O Hf O O Hf O Hf O O O Hf O O O O O Gd Ge O O Gd Gd O O O Ge O Ge O O Ge O O Gd O", "tags": "0111011010010010000011001111000001011000110100110100011000110100110110001221211212112121121222211112112222122112222121112112211212111221221121221111111111111111111111", "positions_angstrom": [[3.617, 1.126, 7.356], [10.289, 0.493, 11.597], [7.326, 2.278, 10.831], [7.598, 0.942, 9.933], [2.63, 7.328, 5.53], [4.115, 5.647, 14.68], [2.469, 1.315, 11.457], [6.095, 4.151, 5.767], [7.137, 7.462, 13.058], [1.507, 3.139, 6.152], [9.418, 0.23, 5.984], [2.091, 8.24, 10.019], [2.141, 4.634, 5.913], [0.182, 6.115, 5.976], [5.936, 2.912, 10.192], [10.441, 2.784, 5.82], [6.279, 2.517, 5.957], [1.749, 6.162, 6.306], [7.219, 9.412, 6.835], [8.988, 1.961, 7.906], [9.033, 0.364, 12.596], [1.715, 7.772, 12.589], [2.459, 2.173, 5.256], [8.832, 9.543, 6.936], [3.184, 4.923, 13.52], [4.853, 7.592, 11.411], [7.951, 8.839, 10.951], [3.144, 2.512, 12.425], [9.32, 8.074, 6.54], [2.61, 7.685, 8.625], [4.846, 8.746, 6.296], [6.202, 2.205, 7.556], [6.778, 5.261, 6.757], [5.722, 6.793, 12.604], [9.443, 6.507, 6.912], [10.154, 1.146, 10.142], [6.918, 2.03, 12.376], [1.699, 2.822, 7.747], [9.465, 6.393, 8.543], [7.808, 2.2, 5.505], [2.114, 3.75, 13.097], [6.698, 6.487, 10.27], [3.26, 8.761, 6.073], [1.23, 9.979, 17.112], [5.09, 1.649, 5.24], [9.194, 1.832, 6.282], [2.772, 1.694, 9.908], [1.823, 8.916, 11.432], [9.324, 9.931, 8.435], [3.424, 6.205, 16.004], [3.969, 6.852, 8.939], [2.619, 8.9, 7.551], [6.53, 4.688, 8.257], [2.836, 10.216, 11.648], [2.085, 8.727, 16.473], [3.077, 2.262, 8.383], [6.088, 8.315, 7.203], [6.265, 6.781, 6.712], [8.134, 7.286, 10.435], [1.5, 3.208, 14.506], [3.602, 1.123, 5.726], [5.825, 5.222, 12.396], [8.343, 5.433, 6.412], [1.749, 6.509, 7.913], [5.056, 4.378, 15.07], [1.15, 4.181, 11.951], [5.746, 3.326, 8.634], [8.979, 0.866, 9.086], [5.308, 7.28, 9.854], [5.972, 8.356, 8.835], [3.092, 10.142, 5.223], [4.138, 3.494, 8.484], [2.027, 7.604, 17.682], [1.013, 8.122, 21.354], [1.062, 9.873, 23.309], [2.355, 9.721, 19.642], [2.428, 9.872, 21.834], [6.955, 7.903, 17.568], [7.109, 2.648, 16.41], [7.676, 2.865, 21.852], [6.014, 8.216, 19.301], [6.265, 1.12, 21.364], [8.61, 2.953, 17.69], [2.985, 1.918, 16.676], [10.268, 4.616, 22.944], [9.41, 8.476, 13.773], [9.12, 9.869, 23.374], [0.843, 4.583, 19.356], [5.07, 1.471, 17.961], [8.788, 4.615, 21.566], [1.381, 8.25, 15.136], [7.676, 6.366, 21.852], [3.863, 9.87, 23.368], [9.122, 6.369, 23.374], [2.427, 2.871, 21.831], [10.302, 10.16, 19.373], [9.59, 10.33, 17.36], [1.87, 4.438, 17.586], [7.743, 4.805, 17.947], [7.68, 9.867, 21.848], [7.395, 9.69, 19.81], [3.574, 9.395, 16.586], [6.306, 2.865, 23.325], [6.261, 4.615, 21.366], [2.426, 6.372, 21.834], [3.542, 8.122, 21.55], [5.417, 1.785, 14.672], [8.791, 8.117, 21.561], [10.266, 8.118, 22.944], [6.21, 4.798, 19.227], [2.252, 6.146, 19.716], [6.262, 8.111, 21.365], [9.121, 2.865, 23.378], [10.268, 1.118, 22.943], [6.307, 6.364, 23.325], [3.338, 10.767, 18.018], [1.011, 4.62, 21.352], [6.489, 0.914, 19.261], [8.632, 3.966, 14.038], [10.191, 6.283, 19.172], [1.064, 2.871, 23.31], [5.1, 2.744, 16.345], [7.119, 2.918, 19.611], [5.009, 4.619, 22.946], [6.306, 9.868, 23.315], [3.328, 5.858, 17.956], [10.563, 5.913, 14.083], [3.545, 1.119, 21.548], [10.104, 1.719, 16.588], [5.01, 8.118, 22.946], [4.943, 9.855, 19.057], [8.19, 1.031, 18.226], [1.264, 2.876, 16.394], [3.541, 4.624, 21.55], [1.062, 6.369, 23.31], [8.59, 6.698, 17.984], [1.016, 1.125, 21.352], [5.011, 1.118, 22.945], [10.132, 2.949, 19.129], [2.16, 2.988, 19.841], [8.793, 1.118, 21.558], [0.796, 8.348, 19.211], [3.864, 2.87, 23.361], [3.864, 6.372, 23.365], [0.314, 9.483, 11.404], [9.772, 8.324, 17.752], [6.915, 9.87, 13.705], [9.547, 4.594, 12.0], [0.444, 7.625, 13.8], [9.231, 6.563, 11.309], [1.0, 1.398, 12.174], [7.116, 8.262, 15.291], [5.23, 3.274, 12.947], [4.898, 6.528, 19.092], [8.48, 6.473, 15.892], [7.411, 6.5, 19.748], [11.425, 1.345, 19.423], [9.963, 4.256, 16.547], [8.126, 9.15, 12.654], [8.261, 10.051, 15.942], [8.602, 7.531, 8.868], [9.318, 5.121, 15.133], [8.526, 3.298, 10.69], [4.779, 4.295, 17.91], [7.632, 1.345, 14.465], [4.891, 6.95, 14.059]]}, "run_times": ["melt and quench of 2 cells with the learned potential PET-MAD, 64 runs (166 atoms): 2,104 to 4,694 s each on 4 vCPUs (AMD EPYC, Intel Xeon).", "r²SCAN relaxation in VASP, 128 runs (166 atoms): 551 to 18,823 s each on 16 vCPUs (AMD EPYC, Intel Xeon).", "HSE06 single point in VASP, 4 runs (166 atoms): 1,430 to 2,333 s each on 16 vCPUs (AMD EPYC, Intel Xeon)."]}